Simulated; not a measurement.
{"formula": "La2Cu4InGa3", "space_group": "P-4m2", "property": "electric field gradients and quadrupole couplings", "method": {"name": "r²SCAN", "program": "dft", "known_error": "In our tests on 74 crystals, 83 quadrupole couplings of various elements lay typically 10% from the measured ones, and within 25% four times in five, though small ones can be far off."}, "notes": ["The gradients are for atoms at rest. Vzz is the tensor's principal value of largest size. A coupling is the size of eQVzz/h, for the isotope's tabulated quadrupole moment Q (Stone, IAEA, INDC(NDS)-0833, 2021). A site's number counts its element's sites in the structure's order.", "Spin–orbit coupling is left out, which can move the gradients at and beside In. In our tests it moved some heavy elements' by next to nothing, and Bi's in Bi₂Se₃ by over half."], "caution": "Some of these results are doubtful; see the notes after them.", "structure": {"cell": {"a": 4.318, "c": 10.241}, "sites": [["La", "2g", 0, 0.5, 0.2358], ["Cu", "1a", 0, 0, 0], ["Cu", "1b", 0.5, 0.5, 0], ["Cu", "2g", 0, 0.5, 0.643], ["In", "1c", 0.5, 0.5, 0.5], ["Ga", "1d", 0, 0, 0.5], ["Ga", "2g", 0, 0.5, 0.881]], "relaxed_in": "r²SCAN", "starting_structure": "a calculated one from the Alexandria database"}, "values": {"sites": {"La": {"Vzz_1e21_V_per_m2": 5.84, "asymmetry": 0.16, "isotope": "139La", "quadrupole_coupling_size_MHz": 29.1, "highest_NQR_line_MHz": 6.22}, "Cu1": {"Vzz_1e21_V_per_m2": 0.48, "asymmetry": 0.0, "Vzz_axis": "along c", "isotope": "63Cu", "quadrupole_coupling_size_MHz": 2.56, "highest_NQR_line_MHz": 1.28}, "Cu2": {"Vzz_1e21_V_per_m2": 0.55, "asymmetry": 0.0, "Vzz_axis": "along c", "isotope": "63Cu", "quadrupole_coupling_size_MHz": 2.93, "highest_NQR_line_MHz": 1.46}, "Cu3": {"Vzz_1e21_V_per_m2": -0.32, "asymmetry": 0.22, "Vzz_axis": "along c (towards a neighbouring Ga)", "isotope": "63Cu", "quadrupole_coupling_size_MHz": 1.7, "highest_NQR_line_MHz": 0.855}, "In": {"Vzz_1e21_V_per_m2": -8.87, "asymmetry": 0.0, "isotope": "115In", "quadrupole_coupling_size_MHz": 165, "highest_NQR_line_MHz": 27.6}, "Ga1": {"Vzz_1e21_V_per_m2": -4.34, "asymmetry": 0.0, "isotope": "69Ga", "quadrupole_coupling_size_MHz": 18.0, "highest_NQR_line_MHz": 8.98}, "Ga2": {"Vzz_1e21_V_per_m2": 1.06, "asymmetry": 0.02, "isotope": "69Ga", "quadrupole_coupling_size_MHz": 4.4, "highest_NQR_line_MHz": 2.2}}}, "ground_state": {"method": "r²SCAN", "program": "dft", "energy_above_hull_meV_per_atom": 21, "magnetic_order": "none"}, "notes_on_the_results": {"notes": ["By Löwdin's projections, Cu1's d orbitals hold 9.69 electrons, and dxy + dx²−y² − (dxz + dyz)/2 − dz² is +0.01, with z along the axis of Vzz; Cu2's d orbitals hold 9.69 electrons, and dxy + dx²−y² − (dxz + dyz)/2 − dz² is +0.01, with z along the axis of Vzz; Cu3's d orbitals hold 9.70 electrons, and dxy + dx²−y² − (dxz + dyz)/2 − dz² is −0.01, with z along the axis of Vzz. These counts move charge from anions to cations, so they compare only between sites with like neighbours, and to about 0.03 electron. A positive imbalance makes Vzz more positive, but uneven p orbitals, which aren't counted, often outweigh it.", "At La, In, Ga1 and Ga2, a coarser mesh of k-points may change the gradient by up to a quarter, or by 0.04 × 10²¹ V/m² where it is small."]}, "run_times": {"this_property": ["r²SCAN single point with electric field gradients (10 atoms, 2,048 k-points): 36 s on 16 vCPUs (AMD EPYC).", "r²SCAN single point with electric field gradients (10 atoms, 968 k-points): 98 s on 4 vCPUs (AMD EPYC).", "r²SCAN single point (10 atoms, 486 k-points): 63 s on 4 vCPUs (AMD EPYC).", "Together these used 20 vCPU-minutes."]}}